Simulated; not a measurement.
{"subject": "Diffusion of one Rh adatom at a B step (with a triangular microfacet), with Sb in every second site of its edge, of Rh(111)", "series": ["Rh adatoms at a B step (with a triangular microfacet) of Rh(111), with a solute in its edge, in which the solute changes"], "substrate": "The cell has Rh₉₄Sb₂ and one adatom, in 10.69 × 12.54 Å at 90°, and is 24.7 Å high. It was cut from the fcc crystal (a = 3.780 Å in PBEsol), with close-packed rows along x, and its lowest 48 atoms are held. The slab is the vicinal (3 3 2) face, whose straight steps have no kinks and lie only five or six rows apart. The added element's arrangement is a chosen model, and wasn't compared with others, such as mixed, clustered or misfitted ones. The clean slab was relaxed in each semilocal method, also from one random shake, which found nothing lower by over 0.02 eV. No other reconstruction was tried, whatever the real face does.", "method": {"PBEsol": "Plane-wave PAW in the DFT code, with a cutoff of 420 eV (the middle of a smooth one), 3 × 3 k-points centred on Γ, Gaussian smearing of 0.15 eV extrapolated to zero, and a dipole correction. Spin is collinear, with a free moment. Each site and saddle is converged to 0.03 eV/Å on DFT's own forces, and each saddle's DFT curvature along its path is negative or nearly zero, unless a doubt says otherwise. Forces had an SCF tolerance of 1e-6 eV an atom, which is looser than the default. Each energy had the default, and the program's search for lower electronic states. In a magnetic slab that search keeps the order of the slab's moments.", "r²SCAN+rVV10": "Converged in the same way at its own lattice constant (+0.2%), with a cutoff of 450 eV. PBEsol's points didn't give its barriers, so it had a search of its own, from those paths.", "RPBE": "Converged in the same way at its own lattice constant (+1.9%), with a cutoff of 420 eV. Its points began at PBEsol's, and it had no search of its own for other sites or paths.", "search": "The learned potential PET-MAD-S v1.6.0, corrected to this case's 56 PBEsol points, proposed the structures. From 21 unlike places it found 7 sites and traced 7 paths between sites, and 3 exchanges with one surface atom, of which DFT followed the lowest if it came within about 0.6 eV of the hops. Every energy here is DFT's, but which sites a saddle joins, and the stability of each point in other directions, rest on that corrected potential.", "left_out": "The energies have no zero-point or thermal part, and no spin–orbit coupling. The cell is neutral, and the surface has no defects but those named."}, "known_errors": ["Against 5 measured barriers along steps, r²SCAN+rVV10's median error is 35% (0.27 eV), and against 10 measured Ehrlich–Schwoebel barriers it is 0.15 eV (120% of their mean size), with 0.68 eV the worst. PBEsol's are 39% and 136%, and RPBE's 30% and 98%. Always guessing the median measured value would err by 18% and 0.05 eV (44%), so both miss our marks. It was noticed afterwards that one measured descent probably counts from a trap at the step's brink. Counted so, r²SCAN+rVV10's median error falls to 0.10 eV (85%), which still misses. Real steps have kinks, at which descent can be easier. On flat faces, mostly of metals, r²SCAN+rVV10's barriers have a median error of 26% against 87 measurements, which misses our mark of 20%.", "Against 26 measured adsorption energies of metal atoms, nearly all on metals, r²SCAN+rVV10's median error is 26% (0.53 eV; always guessing the measured median gives 15%), and it binds too strongly in 21. That misses our mark of 10%.", "A harder search from other starts, begun on another potential, was made for 7 random cases of this sort (1 slower one had not ended, and may do worse). It changed none of 27 barriers by over 0.03 eV, and 1 more had a value in only one of the searches. Rearranged structures are only met by chance, and it met one over 0.1 eV below the usual search's lowest in none of those cases.", "In 4 random cases at steps, one more layer with a finer k-mesh and more vacuum changed barriers by a mean of 0.02 eV (4% of their mean size) and at most 0.05 eV, and adsorption energies by a mean of 0.01 eV (1% or less of their mean size) and at most 0.01 eV. It changed one case's Ehrlich–Schwoebel barriers by more, from +0.09 to -0.06 eV by a hop, and from -0.07 to -0.16 by exchange. Wider terraces weren't tried. "], "meanings": "An adsorption energy is from the clean slab and the free atom, and is negative where the atom binds. The terrace's hop runs along the step, between the first and second rows behind the edge's own. A barrier for descending counts from the lowest site at the brink, or from the terrace's if the brink has none. An Ehrlich–Schwoebel barrier is the descent's saddle less that of the terrace's hop. In an exchange the adatom takes the place of an atom of the edge, and pushes it out to the step's foot. Exchange on the terrace and along the foot isn't covered, though on some (100) faces it is the terrace's easier move. Here the descents count from the brink in PBEsol and RPBE, but from the terrace in r²SCAN+rVV10, so those barriers aren't like for like.", "doubts": ["Some of these results are doubtful; see the notes after them."], "energies_eV": {"barrier for hopping on the terrace": {"PBEsol": 0.213, "r²SCAN+rVV10": 0.202, "RPBE": 0.191}, "barrier for hopping along the step's foot": {"PBEsol": 0.666, "r²SCAN+rVV10": 0.631, "RPBE": 0.576}, "barrier for descending by a hop": {"PBEsol": 0.773, "r²SCAN+rVV10": 1.019, "RPBE": 0.576}, "Ehrlich–Schwoebel barrier, by a hop": {"r²SCAN+rVV10": 0.818, "RPBE": 0.577}, "barrier for descending by exchange": {"PBEsol": 0.339, "r²SCAN+rVV10": 0.622, "RPBE": 0.298}, "Ehrlich–Schwoebel barrier, by exchange": {"r²SCAN+rVV10": 0.42, "RPBE": 0.299}, "energy at the step's foot, from the terrace": {"PBEsol": -0.91, "r²SCAN+rVV10": -0.798, "RPBE": -0.662}, "adsorption energy at the step's foot": {"PBEsol": -5.776, "r²SCAN+rVV10": -4.924, "RPBE": -4.246}, "adsorption energy in the rearranged structure": {"PBEsol": -6.574}}, "agreement_between_methods": ["The barrier for hopping along the step's foot spans 0.090 eV among these 3 methods, or 14% of their mean size.", "The adsorption energy at the step's foot spans 1.530 eV among these 3 methods, or 31% of their mean size.", "Of descent by a hop and descent by exchange, descent by exchange is lower in PBEsol, r²SCAN+rVV10 and RPBE.", "They agree on the sign of each energy that more than one of them gives."], "rates_per_second": {"about": "At 25, 100, 250 and 400 °C, for crossing one copy of that saddle from the site that its barrier counts from, by transition-state theory with no tunnelling or recrossing. Every method takes PBEsol's prefactors, which treat the adatom alone, on a held slab, as a quantum harmonic oscillator. The prefactors haven't been checked against measurements, and an error of 0.1 eV in a barrier changes a rate 49-fold at 25 °C and 5.6-fold at 400 °C.", "hopping on the terrace": {"prefactor": "2.1e12, 2.1e12, 2.1e12, 2.1e12 (from vibrations of 2.5, 2.9 and 5.9 THz at the site, and 3.4 and 5.9 THz across the saddle)", "PBEsol": "5.3e8, 2.8e9, 1.9e10, 5.3e10", "r²SCAN+rVV10": "8.1e8, 3.9e9, 2.4e10, 6.5e10", "RPBE": "1.2e9, 5.5e9, 3.0e10, 7.8e10", "fastest_over_slowest": "2.4, 2, 1.6, 1.5"}, "hopping along the step's foot": {"prefactor": "1.8e12, 1.8e12, 1.8e12, 1.8e12 (from vibrations of 2.3, 3.5 and 5.3 THz at the site, and 4.6 and 5.2 THz across the saddle)", "PBEsol": "9.9e0, 1.8e3, 6.9e5, 1.8e7", "r²SCAN+rVV10": "3.9e1, 5.4e3, 1.5e6, 3.4e7", "RPBE": "3.3e2, 3.0e4, 5.1e6, 8.7e7", "fastest_over_slowest": "33, 16, 7.4, 4.7"}, "descending by a hop": {"prefactor": "1.2e12, 1.2e12, 1.2e12, 1.2e12 (from vibrations of 1.5, 3.2 and 6.0 THz at the site, and 4.0 and 6.0 THz across the saddle)", "PBEsol": "1.1e-1, 4.5e1, 4.5e4, 2.0e6", "r²SCAN+rVV10": "7.4e-6, 2.2e-2, 1.9e2, 2.9e4", "RPBE": "2.3e2, 2.1e4, 3.5e6, 6.1e7", "fastest_over_slowest": "3.1e7, 9.6e5, 1.9e4, 2.1e3"}, "descending by exchange": {"prefactor": "2.1e12, 2.1e12, 2.1e12, 2.1e12 (assumed to be that for hopping on the terrace, so these rates may be tenfold off or more)", "PBEsol": "3.9e6, 5.6e7, 1.1e9, 6.1e9", "r²SCAN+rVV10": "6.5e1, 8.4e3, 2.1e6, 4.6e7", "RPBE": "1.9e7, 2.0e8, 2.8e9, 1.2e10", "fastest_over_slowest": "3.0e5, 2.4e4, 1.3e3, 2.7e2"}}, "sites_and_saddles_in_PBEsol": {"terrace site": {"nearest_neighbours_A": "2 Rh at 2.43, 1 Rh at 2.49", "distance_beyond_the_edge's_row_A": -3.92, "height_over_the_edge's_row_A": 1.89, "most_displaced_atom_of_the_slab": "Rh, by 0.09 Å", "adatom's_Bader_charge_e": 0.01, "adatom's_Hirshfeld_moment_muB": 0.0, "change_in_the_work_function_eV": -0.31, "atoms_around_the_adatom_A": "Rh 0.00 0.00 0.00; Rh 1.41 -0.38 -1.95; Rh -1.42 -0.34 -1.95; Rh 0.00 1.96 -1.53; Rh -0.01 -2.59 -2.35; Rh 2.64 1.92 -1.56; Rh -2.73 1.91 -1.56; Rh -0.01 0.82 -3.94"}, "saddle on the terrace": {"energy_over_the_terrace_site_eV": 0.213, "nearest_neighbours_A": "1 Rh at 2.38, 1 Rh at 2.40", "distance_beyond_the_edge's_row_A": -3.44, "height_over_the_edge's_row_A": 1.93, "most_displaced_atom_of_the_slab": "Rh, by 0.11 Å", "adatom's_Bader_charge_e": 0.0, "adatom's_Hirshfeld_moment_muB": 0.18, "cell's_moment_muB": 0.33, "change_in_the_work_function_eV": -0.3, "adatom's_rough_share_of_the_motion_along_the_path": 0.95, "atoms_around_the_adatom_A": "Rh 0.00 0.00 0.00; Rh -0.69 -0.84 -2.11; Rh 0.75 1.55 -1.67; Rh -1.95 1.42 -1.62; Rh 2.01 -0.79 -2.02; Rh -3.32 -0.81 -2.08; Rh 0.71 -3.06 -2.48; Sb -0.63 3.83 -1.11; Rh 3.37 1.46 -1.69; Rh 0.71 0.36 -4.07"}, "site at the brink": {"energy_over_the_terrace_site_eV": 0.201, "nearest_neighbours_A": "2 Rh at 2.41, 1 Rh at 2.63", "distance_beyond_the_edge's_row_A": -1.93, "height_over_the_edge's_row_A": 1.95, "most_displaced_atom_of_the_slab": "Rh, by 0.11 Å", "adatom's_Bader_charge_e": -0.01, "adatom's_Hirshfeld_moment_muB": 0.0, "change_in_the_work_function_eV": -0.31, "atoms_around_the_adatom_A": "Rh 0.00 0.00 0.00; Rh 1.40 -0.06 -1.97; Rh -1.40 -0.06 -1.97; Rh 0.00 2.15 -1.52; Rh 0.00 -2.28 -2.34; Sb 2.69 2.32 -1.41; Sb -2.69 2.32 -1.41; Rh 0.00 1.18 -3.96"}, "saddle of the descent by a hop": {"energy_over_the_terrace_site_eV": 0.974, "nearest_neighbours_A": "1 Rh at 2.35, 1 Sb at 2.44", "distance_beyond_the_edge's_row_A": 1.01, "height_over_the_edge's_row_A": 1.7, "most_displaced_atom_of_the_slab": "Sb, by 0.14 Å", "adatom's_Bader_charge_e": -0.13, "adatom's_Hirshfeld_moment_muB": 0.0, "change_in_the_work_function_eV": -0.31, "adatom's_rough_share_of_the_motion_along_the_path": 0.99, "atoms_around_the_adatom_A": "Rh 0.00 0.00 0.00; Rh 1.26 -0.70 -1.85; Sb -1.65 -0.67 -1.68; Rh -0.15 -2.95 -2.23; Rh -0.16 0.53 -3.75; Sb 3.85 -0.66 -1.65"}, "saddle of the descent by exchange": {"energy_over_the_terrace_site_eV": 0.541, "nearest_neighbours_A": "1 Rh at 2.41, 1 Rh at 2.45, 1 Sb at 2.85", "distance_beyond_the_edge's_row_A": -1.15, "height_over_the_edge's_row_A": 1.99, "most_displaced_atom_of_the_slab": "Sb, by 0.14 Å", "adatom's_Bader_charge_e": -0.06, "adatom's_Hirshfeld_moment_muB": 0.0, "change_in_the_work_function_eV": -0.29, "adatom's_rough_share_of_the_motion_along_the_path": 0.92, "atoms_around_the_adatom_A": "Rh 0.00 0.00 0.00; Rh -0.69 -0.83 -2.15; Rh 0.72 1.52 -1.78; Sb -1.97 1.46 -1.45; Rh 1.96 -0.80 -2.09; Sb 3.38 1.52 -1.58; Rh 0.67 -3.06 -2.54; Rh -3.38 -0.80 -2.15"}, "site at the step's foot": {"energy_over_the_terrace_site_eV": -0.91, "nearest_neighbours_A": "1 Rh at 2.54, 1 Rh at 2.56, 1 Rh at 2.60, 1 Rh at 2.62, 1 Sb at 2.67", "distance_beyond_the_edge's_row_A": 2.32, "height_over_the_edge's_row_A": -0.08, "most_displaced_atom_of_the_slab": "Sb, by 0.10 Å", "adatom's_Bader_charge_e": -0.08, "adatom's_Hirshfeld_moment_muB": 0.0, "change_in_the_work_function_eV": -0.09, "atoms_around_the_adatom_A": "Rh 0.00 0.00 0.00; Rh -0.06 -1.08 -2.30; Rh 1.27 1.20 -1.87; Rh 1.24 -2.26 -0.33; Rh -1.43 1.18 -1.86; Sb -1.48 -2.21 -0.10; Rh 2.61 -1.06 -2.25; Rh -2.78 -1.08 -2.26; Rh -0.07 3.46 -1.49"}, "saddle along the step's foot": {"energy_over_the_terrace_site_eV": -0.243, "nearest_neighbours_A": "1 Rh at 2.36, 1 Rh at 2.42, 2 Rh at 2.76", "distance_beyond_the_edge's_row_A": 2.31, "height_over_the_edge's_row_A": -0.08, "most_displaced_atom_of_the_slab": "Rh, by 0.13 Å", "adatom's_Bader_charge_e": 0.02, "adatom's_Hirshfeld_moment_muB": 0.0, "change_in_the_work_function_eV": -0.12, "adatom's_rough_share_of_the_motion_along_the_path": 0.96, "atoms_around_the_adatom_A": "Rh 0.00 0.00 0.00; Rh 0.00 1.30 -1.97; Rh 0.00 -2.41 -0.28; Rh -1.33 -1.05 -2.18; Rh 1.33 -1.05 -2.18; Rh -2.67 1.22 -1.89; Rh 2.67 1.22 -1.89; Sb -2.68 -2.26 -0.12; Sb 2.68 -2.26 -0.12; Rh -1.35 3.48 -1.50; Rh 1.35 3.48 -1.50"}, "rearranged structure": {"energy_over_the_terrace_site_eV": -1.707, "nearest_neighbours_A": "1 Rh at 2.58, 1 Rh at 2.61, 1 Rh at 2.62, 2 Rh at 2.64, 1 Rh at 2.67, 1 Rh at 2.68, 1 Sb at 2.71", "distance_beyond_the_edge's_row_A": -0.02, "height_over_the_edge's_row_A": -0.02, "most_displaced_atom_of_the_slab": "Sb, by 2.63 Å, with its neighbours 1 Rh at 2.65, 1 Rh at 2.66, 1 Rh at 2.68, 1 Rh at 2.69, 1 Rh at 2.71 Å", "adatom's_Bader_charge_e": -0.12, "adatom's_Hirshfeld_moment_muB": 0.0, "change_in_the_work_function_eV": 0.0, "atoms_around_the_adatom_A": "Rh 0.00 0.00 0.00; Rh 0.01 -1.06 -2.36; Rh -2.61 0.00 0.00; Rh 1.35 -2.22 -0.37; Rh -1.35 1.26 -1.88; Rh -1.33 -2.25 -0.37; Rh 2.67 0.01 0.04; Rh 1.36 1.22 -1.96; Sb 1.34 2.31 0.45; Rh -2.66 -1.06 -2.35; Rh 2.70 -1.05 -2.34; Rh 0.00 3.52 -1.51"}}, "clean_surface": {"work_function_eV": {"PBEsol": 4.99, "r²SCAN+rVV10": 4.98, "RPBE": 4.72}, "largest_Hirshfeld_moment_of_an_atom_muB": {"PBEsol": 0.0, "r²SCAN+rVV10": 0.77, "RPBE": 0.0}}, "free_atom": {"moment_muB": {"PBEsol": 3.0, "r²SCAN+rVV10": 3.0, "RPBE": 3.0}}, "notes_on_the_results": {"doubts": ["The search met a structure in which the atom has gone beneath the surface, or displaced or reacted with its atoms, and which is 0.80 eV lower in PBEsol and 0.75 eV lower in r²SCAN+rVV10. So any barriers are those of a metastable adatom. In PBEsol that structure is the exchange's end.", "The clean slab is magnetic in r²SCAN+rVV10 (up to 0.77 μB on an atom), but not in PBEsol and RPBE. That magnetism may be an error of the functional, which its values then carry."]}, "run_times": ["r²SCAN+rVV10 relaxation of a bulk metal in the DFT code (1 atoms): 9 s on 8 vCPUs (AMD EPYC).", "r²SCAN+rVV10 relaxation of a clean slab (96 atoms): 7,267 s on 16 vCPUs (Intel Xeon).", "PBEsol relaxation of a bulk metal in the DFT code (1 atoms): 8 s on 8 vCPUs (AMD EPYC).", "PBEsol relaxation of a clean slab, 2 runs (96 atoms): 284 to 1,190 s each on 16 vCPUs (Intel Xeon).", "search for sites and paths on the learned potential PET-MAD-S v1.6.0 (97 atoms): 652 s on 8 vCPUs (AMD EPYC).", "PBEsol single points that steer the search in the DFT code, 13 runs (97 atoms): 115 to 1,028 s each on 16 vCPUs (AMD EPYC, Intel Xeon).", "search for sites and paths on the learned potential PET-MAD-S v1.6.0, corrected to the DFT points so far, 10 runs (97 atoms): 362 to 1,656 s each on 8 vCPUs (AMD EPYC, Intel Xeon).", "PBEsol points that settle a minimum, and its search for lower states, in the DFT code, 4 runs (97 atoms): 565 to 1,446 s each on 16 vCPUs (AMD EPYC, Intel Xeon).", "PBEsol points that settle a saddle, and its search for lower states, in the DFT code, 7 runs (97 atoms): 713 to 2,136 s each on 16 vCPUs (AMD EPYC, AMD EPYC 9755, Intel Xeon).", "PBEsol single point of a clean slab, with the search for lower states, in the DFT code (96 atoms): 604 s on 16 vCPUs (Intel Xeon).", "PBEsol states of a free atom in the DFT code (1 atoms): 15 s on 8 vCPUs (AMD EPYC).", "PBEsol single points for the adatom's vibrations in the DFT code, 6 runs (97 atoms): 266 to 2,221 s each on 16 vCPUs (AMD EPYC, Intel Xeon).", "r²SCAN+rVV10 single point of a clean slab, with the search for lower states, in the DFT code (96 atoms): 1,729 s on 16 vCPUs (Intel Xeon).", "r²SCAN+rVV10 states of a free atom in the DFT code (1 atoms): 35 s on 8 vCPUs (AMD EPYC).", "r²SCAN+rVV10 points that settle a minimum, and its search for lower states, in the DFT code, 3 runs (97 atoms): 827 to 3,117 s each on 32 vCPUs (AMD EPYC 9755, Intel Xeon).", "r²SCAN+rVV10 points that settle a saddle, and its search for lower states, in the DFT code, 5 runs (97 atoms): 1,300 to 2,732 s each on 32 vCPUs (AMD EPYC 9755, Intel Xeon).", "r²SCAN+rVV10 single points that steer the search in the DFT code, 7 runs (97 atoms): 1,017 to 3,833 s each on 16 vCPUs (AMD EPYC, Intel Xeon, Intel Xeon 6975P-C).", "r²SCAN+rVV10 points that settle a minimum, and its search for lower states, in the DFT code, 2 runs (97 atoms): 2,095 to 6,918 s each on 16 vCPUs (AMD EPYC 9755, Intel Xeon 6975P-C).", "r²SCAN+rVV10 points that settle a saddle, and its search for lower states, in the DFT code (97 atoms): 3,708 s on 16 vCPUs (AMD EPYC 9755).", "RPBE relaxation of a bulk metal in the DFT code (1 atoms): 8 s on 8 vCPUs (AMD EPYC).", "RPBE relaxation of a clean slab, 2 runs (96 atoms): 392 to 2,225 s each on 16 vCPUs (Intel Xeon).", "RPBE single point of a clean slab, with the search for lower states, in the DFT code (96 atoms): 2,014 s on 16 vCPUs (Intel Xeon).", "RPBE states of a free atom in the DFT code (1 atoms): 13 s on 8 vCPUs (AMD EPYC).", "RPBE points that settle a minimum, and its search for lower states, in the DFT code, 3 runs (97 atoms): 533 to 1,154 s each on 16 vCPUs (AMD EPYC, Intel Xeon).", "RPBE points that settle a saddle, and its search for lower states, in the DFT code, 5 runs (97 atoms): 582 to 2,257 s each on 16 vCPUs (AMD EPYC, AMD EPYC 9755, Intel Xeon)."]}